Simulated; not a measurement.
{"formula": "CH8N4O4S", "space_group": "P-1", "property": "Bader charges", "method": {"name": "r²SCAN+rVV10, with Bader's analysis of the density", "program": "our DFT code", "known_error": "In our tests on over 100 crystals, our DFT code's and VASP's mean charges of an element differed by 0.01 e in the median, and by about 0.3 e at most, in perchlorates, where our DFT code's match a calculation with all the electrons."}, "notes": ["Sites are numbered by element in the order of the structure's list, and are given only where an element's atoms differ by 0.05 e or more.", "A Bader charge is not an oxidation state: in a salt it's usually smaller, and in an alloy it also counts how the atoms share the space.", "Our own script averages the atoms' charges, and gives any maximum of the density on a bond between two like atoms of a non-metal or metalloid to those atoms.", "The remaining notes are on the crystal's structure and ground state.", "In a crystal of molecules, the gap in r²SCAN+rVV10 was typically 35 to 45% narrower than by G₀W₀ in our tests."], "values": {"mean_charges_e": {"C": 1.82, "H": 0.52, "O": -1.42, "N": -1.1, "S": 4.05}, "charges_of_unlike_sites_e": {"N1": -1.34, "N2": -1.33, "N3": -0.84, "N4": -0.87}, "mean_basin_volumes_Å3": {"C": 4.3, "H": 2.3, "O": 16.8, "N": 14.6, "S": 3.6}}, "structure": {"cell": {"a": 5.87, "b": 7.38, "c": 7.606, "alpha": 106.92, "beta": 103.09, "gamma": 94.4}, "sites": [["C", "2i", 0.1722, 0.41, 0.2511], ["H", "2i", 0.0868, 0.7511, 0.689], ["H", "2i", 0.0997, 0.6454, 0.1681], ["H", "2i", 0.1425, 0.5283, 0.7131], ["H", "2i", 0.1655, 0.0355, 0.2389], ["H", "2i", 0.2751, 0.1904, 0.4689], ["H", "2i", 0.3883, 0.5963, 0.1902], ["H", "2i", 0.4238, 0.2665, 0.1572], ["H", "2i", 0.4641, 0.0849, 0.3457], ["O", "2i", 0.0585, 0.1485, 0.8692], ["O", "2i", 0.2638, 0.2988, 0.6918], ["O", "2i", 0.2569, 0.9603, 0.6473], ["O", "2i", 0.4881, 0.1962, 0.9434], ["N", "2i", 0.0304, 0.6268, 0.7101], ["N", "2i", 0.2205, 0.5581, 0.194], ["N", "2i", 0.3048, 0.1417, 0.3328], ["N", "2i", 0.35, 0.3028, 0.2727], ["S", "2i", 0.2669, 0.1503, 0.7904]], "relaxed_in": "r²SCAN+rVV10", "starting_structure": "a calculated one from the Materials Project"}, "ground_state": {"method": "r²SCAN+rVV10", "program": "our DFT code", "energy_above_hull_meV_per_atom": 97, "magnetic_order": "none"}, "run_times": {"this_property": ["Our DFT code, r²SCAN+rVV10 single point with Bader charges (36 atoms, 140 k-points): 29 s on 16 vCPUs (Intel Xeon)."]}}